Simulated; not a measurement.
{"formula": "TiBe12", "space_group": "I4/mmm", "property": "vacancy", "of": {"defect": "Be vacancy", "site": ["Be", "8i", 0.3512, 0, 0], "charge": 0}, "method": {"name": "r²SCAN supercell, relaxed in a fixed cell", "program": "dft", "known_error": "In 25 pure metals the vacancy's energy was 0.3 eV from the measured one on average and up to 1.1 eV off; no alloy or metallic compound was checked, and of magnetic compounds only two oxides, whose O vacancies were 0.3 and 0.9 eV too high."}, "notes": ["It is in a supercell of 104 atoms that repeats every 10.4 Å.", "In the compound the chemical potential of Be is at most its element's, and wherever it is lower, the vacancy costs less by as much.", "An element's sites are numbered in the order in which the structure lists them."], "structure": {"cell": {"a": 7.321, "c": 4.151}, "sites": [["Ti", "2a", 0, 0, 0], ["Be", "8f", 0.25, 0.25, 0.25], ["Be", "8i", 0.3512, 0, 0], ["Be", "8j", 0.2829, 0.5, 0]], "relaxed_in": "r²SCAN", "starting_structure": "a calculated one from the Materials Project"}, "values": {"formation_energy_with_its_atom_put_in_its_element_eV": 1.69, "the_same_with_no_atom_moved_eV": 1.82, "element_as": "hcp Be (space group P6_3/mmc)", "change_of_net_moment_muB": 0.0}, "ground_state": {"method": "r²SCAN", "program": "dft", "energy_above_hull_meV_per_atom": 0, "magnetic_order": "none"}, "notes_on_the_results": {"notes": ["Of the sites that DFT relaxed, the cheapest is Be2.", "Relaxing moves the nearest atoms: 13 Be by between 0.10 Å inwards and 0.08 Å outwards; 1 Ti by 0.02 Å outwards.", "A learned potential (PET-OMat) gave DFT its first guesses, and found no other low minimum by pushing the atoms around this vacancy. Also relaxed: Be3, 0.16 eV higher (its largest move is Be's 0.12 Å); Be1, 0.28 eV higher (its largest move is Be's 0.06 Å). That comparison is only on the relaxation's coarser k-points."]}, "run_times": {"this_property": ["The learned potential PET-OMat, relaxations of a supercell with a vacancy (103 atoms, 3 defect positions): 87 s on 16 vCPUs (AMD EPYC).", "r²SCAN relaxation in a fixed cell, 4 runs (16 k-points, 4 steps): from 17 s to 19 s (both of those: 103 atoms) on 16 vCPUs (AMD EPYC), summing to 72 s.", "r²SCAN single point, 11 runs: from 12 s (103 atoms, 16 k-points) to 1.7 min (103 atoms, 200 k-points) on 16 vCPUs (AMD EPYC), summing to 5.4 min.", "r²SCAN single point (13 atoms, 128 k-points): 13 s on 4 vCPUs (AMD EPYC).", "Together these used 2.2 vCPU-hours.", "Its runs, timed or not, include those on the perfect crystal, but not any shared ones behind its element's energy."]}}